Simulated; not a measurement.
{"series": "Knocking O, kicked with any ligands of its own, off bare Cu(111), along the normal, after a modification (added O)", "what_changes": "the coverage, and with it the site", "about": "These values are gathered from the members' own records, and the series may have further members that aren't given here. A pair of members is compared in the methods that have both. The methods disagree on it if two put it in opposite orders, each by more than any stated margin, and it's otherwise too close to tell if one is within that margin. Signs are counted likewise. A percentage is null where the mean size is within the margin. Agreement between methods doesn't show that they're right.", "quantities": [{"quantity": "the least kick that takes it off, in eV", "methods_and_checks": ["Molecular dynamics in r²SCAN in VASP, on few k-points, with each threshold found to within 3%. Where surfaces are compared, each has one site, chosen for its few bonds to the host, and beside a foreign atom if any is. It needn't be the easiest site. A group's atoms all get the same velocity, and the threshold for a recoil of just one of them could be quite different. A sample was searched again in other functionals. Three thresholds in r²SCAN were checked against electron-beam damage. A threshold's largest part is the energy to free an atom, which was checked by 24 elements' cohesive energies, without zero-point or spin–orbit terms. In r²SCAN those are a mean of 0.36 eV (6%) off, and the differences between elements 0.51 eV (25%), of which 94% have the right sign. The three thresholds meet the marks that were set beforehand, but those differences miss theirs, of 20%, so a comparison between elemental solids is rough."], "members": [{"member": "1 in the cell, or 1.5 per nm²: O from atom 60, with 3 bonds to Cu", "note": "Its own record lists doubts.", "r²SCAN": 4.89}, {"member": "3 in the cell, or 4.6 per nm²: O from atom 60, with 3 bonds to Cu", "r²SCAN": 5.0}, {"member": "4 in the cell, or 6.1 per nm²: O from atom 60, with 3 bonds to Cu", "r²SCAN": 4.67}, {"member": "6 in the cell, or 9.1 per nm²: O from atom 63, with 3 bonds to Cu", "r²SCAN": 6.74}, {"member": "9 in the cell, or 13.7 per nm²: O from atom 67, with 3 bonds to Cu", "note": "Its own record lists doubts.", "r²SCAN": 6.8}, {"member": "12 in the cell, or 18.2 per nm²: O from atom 35, with 3 bonds to Cu", "note": "Its own record lists doubts.", "r²SCAN": 6.94}, {"member": "18 in the cell, or 27.3 per nm²: O from atom 69, with 3 bonds to Cu", "note": "Its own record lists doubts.", "r²SCAN": 7.48}]}, {"quantity": "the frozen removal energy, in eV", "methods_and_checks": ["In VASP, on few k-points. The energy to take the kicked atoms far away with every atom frozen, theirs and the slab's, as single points on the r²SCAN structure. The slab and the free atoms are each neutral, and each the lowest that a few starting spins led to. The other methods start from r²SCAN's electronic states, and only rVV10 has long-range dispersion. Nothing relaxes, so it's more than a desorption energy. It can't be measured."], "members": [{"member": "1 in the cell, or 1.5 per nm²: O from atom 60, with 3 bonds to Cu", "note": "Its own record lists doubts.", "r²SCAN": 4.7, "r²SCAN+rVV10": 4.82, "PBEsol": 5.28, "RPBE": 4.19}, {"member": "3 in the cell, or 4.6 per nm²: O from atom 60, with 3 bonds to Cu", "r²SCAN": 4.77, "r²SCAN+rVV10": 4.87, "PBEsol": 5.33, "RPBE": 4.23}, {"member": "4 in the cell, or 6.1 per nm²: O from atom 60, with 3 bonds to Cu", "r²SCAN": 4.48, "r²SCAN+rVV10": 4.59, "PBEsol": 5.06, "RPBE": 3.98}, {"member": "6 in the cell, or 9.1 per nm²: O from atom 63, with 3 bonds to Cu", "r²SCAN": 6.37, "r²SCAN+rVV10": 6.45, "PBEsol": 6.87, "RPBE": 5.68}, {"member": "9 in the cell, or 13.7 per nm²: O from atom 67, with 3 bonds to Cu", "note": "Its own record lists doubts.", "r²SCAN": 6.58, "r²SCAN+rVV10": 6.65, "PBEsol": 7.1, "RPBE": 5.91}, {"member": "12 in the cell, or 18.2 per nm²: O from atom 35, with 3 bonds to Cu", "note": "Its own record lists doubts.", "r²SCAN": 6.76, "r²SCAN+rVV10": 6.84, "PBEsol": 7.26, "RPBE": 6.08}, {"member": "18 in the cell, or 27.3 per nm²: O from atom 69, with 3 bonds to Cu", "note": "Its own record lists doubts.", "r²SCAN": 7.05, "r²SCAN+rVV10": 7.12, "PBEsol": 7.25, "RPBE": 6.04}], "agreement": {"margin": 0.1, "all methods": {"on_each_member's_sign": {"agree": 7, "disagree": 0}, "on_each_pair's_order": {"agree": 19, "disagree": 0, "too_close_to_tell": 2}}, "r²SCAN+rVV10 against r²SCAN": {"on_each_member's_sign": {"agree": 7, "disagree": 0}, "on_each_pair's_order": {"agree": 20, "disagree": 0, "too_close_to_tell": 1}, "mean_difference": 0.09, "mean_absolute_difference_as_percent_of_the_mean_size": 1.5, "mean_absolute_difference_in_changes_between_members_as_percent_of_their_mean_size": 1.8}, "PBEsol against r²SCAN": {"on_each_member's_sign": {"agree": 7, "disagree": 0}, "on_each_pair's_order": {"agree": 19, "disagree": 0, "too_close_to_tell": 2}, "mean_difference": 0.491, "mean_absolute_difference_as_percent_of_the_mean_size": 8.5, "mean_absolute_difference_in_changes_between_members_as_percent_of_their_mean_size": 10.0}, "RPBE against r²SCAN": {"on_each_member's_sign": {"agree": 7, "disagree": 0}, "on_each_pair's_order": {"agree": 19, "disagree": 0, "too_close_to_tell": 2}, "mean_difference": -0.657, "mean_absolute_difference_as_percent_of_the_mean_size": 11.3, "mean_absolute_difference_in_changes_between_members_as_percent_of_their_mean_size": 14.9}}}]}